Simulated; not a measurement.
{"step": "cyclo[CCCCHCH]* → CCHCHCC*", "face": "D0₂₃-ZrAl₃(110)", "about": "Part of a network of reactions for the thermal atomic layer deposition of ZrAl3 on itself. The slab was cut from the crystal at rev-vdW-DF2's lattice (a = 4.007, c = 17.296 Å), and is 8.6 Å thick, with its lowest 57% of atoms held and Al outermost. In rev-vdW-DF2 it had the lowest surface energy of 26 endings of 5 low-index faces that aren't polar, each in its smallest cell, at chemical potentials midway between those of the film's equilibria with its two neighbouring solids. In rev-vdW-DF2's tests of this slab with Cl, CO and an adatom, a finer k-mesh than the energies' moved an energy of adsorption by up to 0.03 eV (1.9%), a wider cell (where the site was the same) by 0.01 eV (0.7%), and more held layers by 0.05 eV (3.6%), where the percentages are of those energies' mean size. The film is taken to be this form of the crystal, though it may grow in another, or be amorphous.", "method": "Plane-wave PAW DFT in our DFT code. rev-vdW-DF2 made the structures and vibrations, from starts that learned potentials proposed, and r²SCAN+rVV10, optB88-vdW and RPBE are single points on those structures. optB88-vdW is close kin to rev-vdW-DF2, so their agreement shows little, and RPBE has no dispersion, so it binds large fragments too weakly. A star marks what is adsorbed. Each fragment is alone in its cell on a clean face, where a film that grows is crowded and rough. Energies are electronic, with no zero-point energy unless they say so. The slab is Al66Zr18, with its lowest 48 atoms held, in a cell of 1.47 nm² by 25 Å, with a dipole correction. Its k-mesh is 2×2 shifted for structures and 3×3 shifted for energies, which are extrapolated from a Gaussian smearing of 0.2 eV. Each energy had a search for lower electronic states. rev-vdW-DF2's also tested for a magnet, and the other methods have spin only where it found one. Wavenumbers are with the slab held still, so by the reduced mass the stretch of a bond to one of its atoms is too low, by up to about half where that atom is much the lighter. Reactants and products are each at their lowest found, and apart, from runs that aren't among those timed here. Atoms count as bonded within 1.22 times the sum of their covalent radii plus 0.1 Å, and hollows of different stacking aren't told apart.", "search": "The learned potential PET-MAD began 18 scans and 40 guesses with the bonds half made, and refined the lowest, which it also tried at 24 other places. Another learned potential climbed from 32 copies of the lowest tops. DFT tried 4 of the lowest paths, and a lower one may exist. Moves between sites and conformers are taken to be faster than the step. One calculator jumped between all these structures, which is the likely cause of any warning on its trajectory's energy.", "known_errors": ["Against 15 barriers of small molecules on Ru, Rh, Ir and NiAl, derived from measurements (three are those of functionals that match molecular beams, one of them RPBE), the mean absolute error was 0.41 eV (46% of the mean size) in rev-vdW-DF2, 0.50 (55%) in r²SCAN+rVV10, 0.35 (39%) in optB88-vdW and 0.16 (18%) in RPBE. On average rev-vdW-DF2 put the 7 from the gas 0.56 eV (77%) too low, the 5 splittings on the surface 0.29 eV (31%) too low and the 3 recombinations 0.28 eV (22%) too high. In rev-vdW-DF2, 29 differences between them of over 0.2 eV (0.87 on average) were 58% off, and 86% had the right sign. So rev-vdW-DF2 missed our pass mark (0.2 eV and 25%, with differences under 50% off and 85% right in sign). RPBE met it. Trends between faces are barely tested. No measured case had a halogen, a precursor or a large ligand, or was on Mo or a silicide.", "A random 162 steps were searched again on PET-MAD alone, about three times as hard and from another seed. In rev-vdW-DF2 its top was over 0.1 eV lower (about 14% of a typical barrier) in 24, and that much higher in 11. Only 10 of the lower ones were converged saddles that lead to the products, and those were at most 0.5 eV lower.", "As a test of the program alone, VASP made r²SCAN+rVV10 single points on the same structures for 1099 steps of smaller fragments without spin. Its barriers differed from our DFT code's by a mean 0.004 eV (0.6% of their mean size), and by at most 0.03."], "outcome": "The top is a saddle that was converged on DFT's forces, with a negative curvature along its mode. DFT relaxations from its two sides gave the structures before and after it. Those could stop at 0.05 eV/Å, so either may be a shelf and no true minimum.", "top_above_the_reactants_eV": {"rev-vdW-DF2": 0.92, "r²SCAN+rVV10": 0.97, "optB88-vdW": 0.86, "RPBE": 0.9, "range": "0.11 eV, 12% of their mean size (0.11 eV without RPBE)"}, "reaction_energy_eV": {"rev-vdW-DF2": 0.28, "r²SCAN+rVV10": 0.16, "optB88-vdW": 0.21, "RPBE": 0.3, "range": "0.14 eV, 59% of their mean size (0.12 eV without RPBE)", "signs": "agree"}, "rates": {"about": "By transition-state theory, at kT/h over the highest in free energy of the top and the two sides, with no tunnelling, diffusion or count of equivalent paths. Where two fragments meet, a constant is per site, and is to be multiplied by both coverages. The adsorbate's atoms vibrate harmonically on a rigid slab, with imaginary modes and those under 50 cm⁻¹ raised to that, which understates the entropy of what is loosely bound.", "°C": [200, 300, 400], "forward": {"rev-vdW-DF2_zero_point_change_to_the_top_eV": -0.07, "rev-vdW-DF2_prefactor_over_the_top_at_300_°C_per_s": "8.3e+12", "log10_rate_constant_per_s": {"rev-vdW-DF2": [3.8, 5.5, 6.6], "r²SCAN+rVV10": [3.3, 5.0, 6.2], "optB88-vdW": [4.4, 5.9, 7.0], "RPBE": [4.1, 5.7, 6.8], "range": [1.1, 0.9, 0.8], "range_without_RPBE": [1.1, 0.9, 0.8]}}, "backward": {"rev-vdW-DF2_zero_point_change_to_the_top_eV": -0.01, "rev-vdW-DF2_prefactor_over_the_top_at_300_°C_per_s": "2.0e+12", "log10_rate_constant_per_s": {"rev-vdW-DF2": [5.7, 6.8, 7.6], "r²SCAN+rVV10": [3.8, 5.3, 6.4], "optB88-vdW": [5.4, 6.6, 7.5], "RPBE": [6.1, 7.2, 8.0], "range": [2.3, 1.9, 1.6], "range_without_RPBE": [1.9, 1.5, 1.2]}}}, "in_rev-vdW-DF2": {"apart": {"cyclo[CCCCHCH]*": "C to 2 Al and 1 Zr; C to 1 Al; C to 2 Al", "CCHCHCC*": "C to 2 Al and 1 Zr; C to 1 Zr; C to 2 Al and 2 Zr"}, "along_the_path": {"before": {"eV_against_the_top_on_the_structures_mesh": -0.91, "parting_C1–C7_Å": 1.52, "bonded": "C to 2 Al and 1 Zr; C to 1 Al; C to 2 Al"}, "top": {"eV_against_the_top_on_the_structures_mesh": 0.0, "parting_C1–C7_Å": 2.38, "bonded": "C to 3 Al and 1 Zr; C to 1 Al; C to 2 Al"}, "after": {"eV_against_the_top_on_the_structures_mesh": -0.04, "parting_C1–C7_Å": 2.7, "bonded": "C to 3 Al and 1 Zr; C to 1 Al; C to 2 Al"}}, "at_the_top": {"bonds_to_the_slab_Å": {"C1–Al(s)": [2.05, 2.16, 2.38], "C1–Zr(s)": [2.26], "C2–Al(s)": [1.99], "C7–Al(s)": [1.97, 1.98]}, "own_bonds_Å": {"C1–C2": 1.4, "C2–C3": 1.39, "C3–H4": 1.09, "C3–C5": 1.41, "C5–H6": 1.1, "C5–C7": 1.39}, "bader_charge_e": -3.36, "bader_charges_e": {"C1": -1.45, "C2": -0.61, "C3": -0.03, "H4": 0.03, "C5": -0.02, "H6": 0.04, "C7": -1.31}, "work_function_eV": {"clean": 4.21, "with_it": 4.15}, "d_band_centre_of_the_bonded_atoms_when_clean_eV": 1.24, "largest_move_of_a_slab_atom_Å": 0.31, "wavenumbers_cm-1": "196i 106 203 287 295 319 395 496 562 635 753 794 876 1042 1067 1181 1292 1322 1439 2997 3090", "structure_Å": "C1 0.00 0.00 0.15; C2 0.43 -0.85 1.17; C3 -0.31 -1.09 2.32; H4 0.03 -1.73 3.14; C5 -1.62 -0.55 2.29; H6 -2.31 -0.88 3.08; C7 -2.10 0.22 1.24; Zr(s) 1.06 1.17 -1.47; Al(s) -0.94 -1.03 -1.37; Al(s) -1.31 1.71 0.20; Al(s) 1.88 -1.44 -0.07; Al(s) -3.54 -0.46 0.10"}}, "run_times": ["a search for a fragment's poses with the learned potential PET-MAD (91 atoms): 1,032 s on 16 vCPUs (Intel Xeon).", "a search for a step's saddles with the learned potential PET-MAD (91 atoms): 949 s on 16 vCPUs (AMD EPYC).", "rev-vdW-DF2 search for a saddle and its ends in our DFT code, with the learned potential PET-MAD choosing the steps, 2 runs (91 atoms): 350 to 679 s each on 16 vCPUs (AMD EPYC, Intel Xeon).", "rev-vdW-DF2 relaxation of a slab in our DFT code (84 atoms): 34 s on 16 vCPUs (Intel Xeon).", "rev-vdW-DF2 single point on a slab in our DFT code, with a search for lower electronic states, 3 runs (84 to 91 atoms): 63 to 272 s each on 16 vCPUs (AMD EPYC, Intel Xeon).", "r²SCAN+rVV10 single point on a slab in our DFT code, with a search for lower electronic states, 2 runs (84 to 91 atoms): 99 to 202 s each on 16 vCPUs (AMD EPYC, Intel Xeon).", "optB88-vdW single point on a slab in our DFT code, with a search for lower electronic states, 2 runs (84 to 91 atoms): 56 to 89 s each on 16 vCPUs (AMD EPYC, Intel Xeon).", "RPBE single point on a slab in our DFT code, with a search for lower electronic states, 2 runs (84 to 91 atoms): 31 to 38 s each on 16 vCPUs (AMD EPYC).", "searches for saddles and their ends with a learned potential, and not DFT (91 atoms): 12 s on one shared H100.", "rev-vdW-DF2 force constants of an adsorbate by finite differences in our DFT code, 2 runs (91 atoms): 308 to 349 s each on 16 vCPUs (AMD EPYC, Intel Xeon)."]}